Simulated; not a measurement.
{"formula": "PbTe", "space_group": "Fm-3m", "property": "point defect", "of": {"defect": "Bi on Pb's site"}, "method": {"name": "r²SCAN+rVV10 supercell at one k-point, searched from several starting structures in PBEsol, corrected for its size, and set against HSE06's band edges, with the energies of the states that are stable or nearly so from a larger supercell of 128 atoms", "program": "VASP 6.6.1, with our DFT code for the band edges and the permittivity, and pydefect 0.10.1 for the correction", "known_error": "Twenty donors' levels were 0.15 eV from measured ones on average, but the seven deeper than 0.1 eV were 0.4 off and the worst 1.4; formation energies were 0.5 eV off for Schottky and Frenkel pairs, nearly all in halides, and a like calculation of neutral oxygen vacancies was 0.8 eV off; those tests had no larger supercell."}, "notes": ["Charges from +1 to −1 were calculated, in a supercell of 54 atoms whose images lie 13.8 Å apart. There, at one mean-value k-point, away from Γ, VASP relaxed seven defect structures with PBEsol, and then, with r²SCAN+rVV10, the best at each charge that the defect held. A relaxation stops, often at its first step in the second functional, once it is predicted to gain under 4 meV more in the first or 8 meV in the second, and that gain is counted. One that runs out of steps may have up to 50 meV left. The size correction (after Kumagai and Oba) uses a static permittivity of over 200.", "Only the nearest neighbours are listed, so longer bonds may be left out.", "The remaining notes are on the crystal's structure and ground state.", "The ground state's two gaps alone don't show whether spin–orbit coupling has inverted the bands.", "Without spin–orbit coupling, the gap in r²SCAN+rVV10 of a compound of Pb, Bi or Po can be far wider than the real one, as it is in PbTe and Bi₂Te₃.", "With spin–orbit coupling a gap in r²SCAN+rVV10 is usually too narrow, unless the bands are inverted, so it needn't be nearer the real one than the gap without."], "structure": {"cell": {"a": 6.492}, "sites": [["Pb", "4a", 0, 0, 0], ["Te", "4b", 0.5, 0.5, 0.5]], "relaxed_in": "r²SCAN+rVV10", "starting_structure": "a measured one from the Crystallography Open Database"}, "values": {"host_band_gap_eV": 1.15, "stable_charges": [1, 0], "further_charges_may_be_stable": true, "transition_levels": [{"charges": "+1/0", "above_valence_band_eV": 1.15, "below_conduction_band_eV": 0.0, "kind": "shallow donor"}], "formation_energy_with_fermi_level_at_valence_band_top_eV": {"+1": -0.46, "0": 0.69}, "formation_energy_with_fermi_level_in_mid_gap_eV": 0.11, "growth_for_these_energies": {"favours_the_defect": "most", "chemical_potentials_from_elements_at_0_K_eV": {"Bi": -0.03, "Pb": -0.54}, "in_equilibrium_with": ["solid Bi₄Te₃ from the Materials Project", "solid PbBi₂Te₄ from the Materials Project"]}}, "ground_state": {"method": "r²SCAN+rVV10", "program": "our DFT code", "energy_above_hull_meV_per_atom": 0, "magnetic_order": "none"}, "notes_on_the_results": {"notes": ["Aligned by the mean electrostatic potential, HSE06's valence-band top lies 0.13 eV below r²SCAN+rVV10's, and its conduction-band bottom 0.01 eV above r²SCAN+rVV10's, whose gap is 1.02 eV with the supercell's settings. These values leave out spin–orbit coupling, which narrows the ground state's gap by 0.93 eV. Unless it is said below, a deep level stays put while those edges move, so its depth changes by that edge's shift.", "With r²SCAN+rVV10, VASP also relaxed the states that are stable or nearly so in a larger supercell, of 128 atoms whose images lie 18.4 Å apart, and corrected them likewise. That changed their energies by −0.03 eV at +1. The results include those changes, while the structures and any other state's energy are the first cell's. Counting from the valence-band top, the first cell alone gave (+1/0) shallow, under 0.01 eV from the conduction-band bottom by a hydrogen-like model.", "The level (+1/0) is shallow: no deeper state of its electron was found by a search that began in PBEsol, and a hydrogen-like model with a calculated band mass of 0.19 free-electron masses binds it by under 0.01 eV.", "At a charge of +1, it has 6 Te at 3.15 to 3.19 Å, where Pb had 6 Te at 3.25 Å.", "Spin–orbit coupling is left out, and could move a level in the 6p shell of Bi by half an eV or more, though hardly one in its 6s shell. At a charge of −1 the extra electrons spread widely from each of the search's usual starting structures that settled in PBEsol, whose conduction band lies too low. So three distorted starting structures were relaxed again at a k-point where that band lies 0.48 eV higher. None gave a settled structure with those electrons localised in the gap. A DX centre isn't ruled out.", "With the Fermi level less than 0.46 eV above the valence-band top its energy is below zero, so it would form until it had pushed the Fermi level back."]}, "run_times": {"this_property": ["Our DFT code, r²SCAN single point, 2 runs (2 atoms): 3 s (8×8×8 k-mesh) and 6 s (5×5×5 k-mesh) on 4 vCPUs (Intel Xeon).", "Our DFT code, r²SCAN single point with band energies, 3 runs (2 atoms): from 3 s (5×5×5 k-mesh, bands at 47 k-points) to 5 s (5×5×5 k-mesh, bands at 13 k-points) on 4 vCPUs, summing to 12 s.", "Our DFT code, HSE06 single point with band energies (2 atoms, 6×6×6 k-mesh, bands at 1 k-point): 8 s on 16 vCPUs (AMD EPYC).", "Our DFT code, r²SCAN DFPT Γ-point phonons, permittivity and Born charges with their ground state (2 atoms, 7×7×7 k-mesh, 11×11×11 k-mesh for the density and further k-points of its own for the field's response): 38 s on 4 vCPUs (AMD EPYC).", "Our DFT code, r²SCAN DFPT Γ-point phonons with their ground state (2 atoms, 11×11×11 k-mesh): 12 s on 4 vCPUs (AMD EPYC).", "pydefect, finite-size charge corrections, 7 runs: 2 s each on 4 vCPUs, summing to 14 s.", "Its runs, timed or not, include those on the perfect crystal, and any on an element, but not those behind its hull of competing phases."]}}